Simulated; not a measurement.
{"material": "amorphous Si₀.₉Hf₀.₁O₁.₂₂N₀.₅₂ on GaN", "family": "amorphous insulators on GaN and silicon carbide", "design": {"channel": "GaN", "host": "Si", "guest": "Hf", "share": 0.1, "nitrogen": 0.3}, "what": "one periodic stack of amorphous Si₀.₉Hf₀.₁O₁.₂₂N₀.₅₂ and GaN(0001), with two interfaces", "formula": "Ga120Hf5H18N146O62Si41", "method": "Quenched from the melt with the learned potential PET-MAD, and partly relaxed in r²SCAN with the channel's inner planes held. The barriers use this stack's line-up, HSE06 edges for the channel, and dielectric-dependent PBE0 edges for the vibrating glass. The channel is two mirrored halves, whose backs are capped with hydrogen and face each other across a gap.", "check_against_measurements": {"summary": "Barriers for holes were compared with 18 photoemission values from three groups, mostly of simple oxides on GaN. A change of insulator within one group's values was 0.63 eV off, against 1.03 eV for predicting no change, but among the metal oxides alone it was hardly better than predicting no change. Barriers for electrons failed the same check (1.6 eV off, no better than no change), and oxynitrides, the interface's own dipole and the other properties are unchecked.", "properties": {"barrier for holes": {"bar": "missed, with an error in a change of 0.63 eV, where 0.5 was allowed and predicting no change gives 1.03", "least_change_taken_as_resolved": "0.65 eV"}}, "failed": {"barrier for electrons": "an error in a change of 1.63 eV, against a bar of 0.50 and 1.60 for predicting no change"}}, "known_limit": "Against 12 measured cases on GaN and SiC, ten of this method's conduction edges were within about 0.8 eV, as often high as low. MgO's was about 3 eV too low, and that of an oxide of Al and Ti 1.5 eV too high. So a change in the barrier for electrons between insulators was no better than predicting none.", "caveats": ["By our own rule, a cell is partly crystallised if its cations' strongest Bragg peak is over half a perfect crystal's. Glassy ones have 0.15 to 0.4 of it, and some lie between.", "The hybrid's gaps of these glasses can miss those of real films by about 2 eV either way. Silica's is 9.9 eV against a measured 8.9 (Afanas'ev and Stesmans, 2000), and MgO's barriers on GaN are 2.3 eV for holes and 0.1 for electrons, against a measured 1.2 and 2.8 (Supardan and colleagues, 2019)."], "against_photoemission": "This very pair wasn't compared. In the check's SiO₂ on GaN, the barrier for holes is within 0.1 eV of the median of 2 series of measurements (whose values span 1.2 eV). Nitrogen moves the valence edge, and this design may miss by another amount.", "quench_ps": 13.8, "partly_crystallised": false, "strongest_bragg_peak_of_the_cations": 0.187, "barriers_ev": {"electrons": null, "holes": null}, "r2scan_gap_at_one_k_point_ev": 0.14, "largest_force_left_ev_angstrom": 0.088, "structure_from_learned_potential": {"lattice_angstrom": [[9.567, 5.524, 0.0], [-9.567, 5.524, 0.0], [0.0, 0.0, 47.625]], "sites_fractional": [["Ga", 0.9992, 0.49, 0.59], ["Ga", 0.1664, 0.8308, 0.5829], ["Ga", 0.0138, 0.995, 0.5922], ["Ga", 0.1746, 0.3289, 0.5915], ["Ga", 0.3347, 0.6625, 0.5896], ["Ga", 0.3338, 0.1643, 0.5903], ["Ga", 0.5037, 0.497, 0.5877], ["Ga", 0.6654, 0.8298, 0.5868], ["Ga", 0.4984, 0.9913, 0.5845], ["Ga", 0.6674, 0.3231, 0.5905], ["Ga", 0.8292, 0.6565, 0.5895], ["Ga", 0.8397, 0.1651, 0.5826], ["N", 0.1641, 0.6609, 0.5764], ["N", 0.33, 0.9988, 0.5739], ["N", 0.1691, 0.1625, 0.5761], ["N", 0.3357, 0.496, 0.5761], ["N", 0.4971, 0.8248, 0.5737], ["N", 0.5029, 0.3286, 0.576], ["N", 0.6683, 0.6641, 0.5751], ["N", 0.8426, 0.9965, 0.5777], ["N", 0.6706, 0.1605, 0.5742], ["N", 0.8323, 0.4912, 0.5767], ["N", 0.9948, 0.8233, 0.5758], ["N", 0.0098, 0.3296, 0.5752], ["Ga", 0.1664, 0.6646, 0.5343], ["Ga", 0.3329, 0.0016, 0.5332], ["Ga", 0.1672, 0.1665, 0.5352], ["Ga", 0.3334, 0.499, 0.5349], ["Ga", 0.4989, 0.8312, 0.5335], ["Ga", 0.5003, 0.3324, 0.5349], ["Ga", 0.6666, 0.6655, 0.5342], ["Ga", 0.8352, 0.9984, 0.5344], ["Ga", 0.6668, 0.1673, 0.5333], ["Ga", 0.8329, 0.4986, 0.5352], ["Ga", 0.9978, 0.8322, 0.5342], ["Ga", 0.0034, 0.3345, 0.534], ["N", 0.0, 0.5, 0.5212], ["N", 0.1667, 0.8333, 0.5212], ["N", 0.0, 0.0, 0.5212], ["N", 0.1667, 0.3333, 0.5212], ["N", 0.3333, 0.6667, 0.5212], ["N", 0.3333, 0.1667, 0.5212], ["N", 0.5, 0.5, 0.5212], ["N", 0.6667, 0.8333, 0.5212], ["N", 0.5, 0.0, 0.5212], ["N", 0.6667, 0.3333, 0.5212], ["N", 0.8333, 0.6667, 0.5212], ["N", 0.8333, 0.1667, 0.5212], ["Ga", 0.0, 0.5, 0.4801], ["Ga", 0.1667, 0.8333, 0.4801], ["Ga", 0.0, 0.0, 0.4801], ["Ga", 0.1667, 0.3333, 0.4801], ["Ga", 0.3333, 0.6667, 0.4801], ["Ga", 0.3333, 0.1667, 0.4801], ["Ga", 0.5, 0.5, 0.4801], ["Ga", 0.6667, 0.8333, 0.4801], ["Ga", 0.5, 0.0, 0.4801], ["Ga", 0.6667, 0.3333, 0.4801], ["Ga", 0.8333, 0.6667, 0.4801], ["Ga", 0.8333, 0.1667, 0.4801], ["N", 0.1667, 0.6667, 0.4666], ["N", 0.3333, 1.0, 0.4666], ["N", 0.1667, 0.1667, 0.4666], ["N", 0.3333, 0.5, 0.4666], ["N", 0.5, 0.8333, 0.4666], ["N", 0.5, 0.3333, 0.4666], ["N", 0.6667, 0.6667, 0.4666], ["N", 0.8333, 1.0, 0.4666], ["N", 0.6667, 0.1667, 0.4666], ["N", 0.8333, 0.5, 0.4666], ["N", 0.0, 0.8333, 0.4666], ["N", 1.0, 0.3333, 0.4666], ["Ga", 0.1667, 0.6667, 0.4255], ["Ga", 0.3333, 1.0, 0.4255], ["Ga", 0.1667, 0.1667, 0.4255], ["Ga", 0.3333, 0.5, 0.4255], ["Ga", 0.5, 0.8333, 0.4255], ["Ga", 0.5, 0.3333, 0.4255], ["Ga", 0.6667, 0.6667, 0.4255], ["Ga", 0.8333, 1.0, 0.4255], ["Ga", 0.6667, 0.1667, 0.4255], ["Ga", 0.8333, 0.5, 0.4255], ["Ga", 0.0, 0.8333, 0.4255], ["Ga", 1.0, 0.3333, 0.4255], ["N", 0.0, 0.5, 0.4121], ["N", 0.1667, 0.8333, 0.4121], ["N", 0.0, 0.0, 0.4121], ["N", 0.1667, 0.3333, 0.4121], ["N", 0.3333, 0.6667, 0.4121], ["N", 0.3333, 0.1667, 0.4121], ["N", 0.5, 0.5, 0.4121], ["N", 0.6667, 0.8333, 0.4121], ["N", 0.5, 0.0, 0.4121], ["N", 0.6667, 0.3333, 0.4121], ["N", 0.8333, 0.6667, 0.4121], ["N", 0.8333, 0.1667, 0.4121], ["Ga", 0.0, 0.5, 0.371], ["Ga", 0.1667, 0.8333, 0.371], ["Ga", 0.0, 0.0, 0.371], ["Ga", 0.1667, 0.3333, 0.371], ["Ga", 0.3333, 0.6667, 0.371], ["Ga", 0.3333, 0.1667, 0.371], ["Ga", 0.5, 0.5, 0.371], ["Ga", 0.6667, 0.8333, 0.371], ["Ga", 0.5, 0.0, 0.371], ["Ga", 0.6667, 0.3333, 0.371], ["Ga", 0.8333, 0.6667, 0.371], ["Ga", 0.8333, 0.1667, 0.371], ["N", 0.1667, 0.6667, 0.3576], ["N", 0.3333, 1.0, 0.3576], ["N", 0.1667, 0.1667, 0.3576], ["N", 0.3333, 0.5, 0.3576], ["N", 0.5, 0.8333, 0.3576], ["N", 0.5, 0.3333, 0.3576], ["N", 0.6667, 0.6667, 0.3576], ["N", 0.8333, 1.0, 0.3576], ["N", 0.6667, 0.1667, 0.3576], ["N", 0.8333, 0.5, 0.3576], ["N", 0.0, 0.8333, 0.3576], ["N", 1.0, 0.3333, 0.3576], ["H", 0.3333, 1.0, 0.3361], ["H", 0.1667, 0.1667, 0.3361], ["H", 0.3333, 0.5, 0.3361], ["H", 0.5, 0.8333, 0.3361], ["H", 0.6667, 0.6667, 0.3361], ["H", 0.6667, 0.1667, 0.3361], ["H", 0.8333, 0.5, 0.3361], ["H", 0.0, 0.8333, 0.3361], ["H", 1.0, 0.3333, 0.3361], ["Ga", 0.9996, 0.5041, 0.0032], ["Ga", 0.1732, 0.8419, 0.0009], ["Ga", 0.9989, 0.0004, 0.9998], ["Ga", 0.1651, 0.342, 0.9983], ["Ga", 0.3338, 0.6716, 0.0037], ["Ga", 0.335, 0.171, 0.0001], ["Ga", 0.5056, 0.5054, 0.0073], ["Ga", 0.674, 0.8383, 0.9979], ["Ga", 0.4996, 0.0098, 0.9974], ["Ga", 0.6751, 0.3404, 0.0002], ["Ga", 0.8423, 0.6727, 0.0007], ["Ga", 0.8395, 0.1709, 0.9976], ["N", 0.1671, 0.6711, 0.0147], ["N", 0.3383, 0.0076, 0.0149], ["N", 0.1667, 0.1745, 0.0113], ["N", 0.3365, 0.5036, 0.0139], ["N", 0.5042, 0.8404, 0.012], ["N", 0.5048, 0.3374, 0.0133], ["N", 0.6731, 0.6721, 0.0135], ["N", 0.8347, 0.0039, 0.0131], ["N", 0.6707, 0.1698, 0.0116], ["N", 0.8364, 0.5055, 0.0156], ["N", 0.0049, 0.8392, 0.015], ["N", 0.0007, 0.3375, 0.0139], ["Ga", 0.166, 0.6677, 0.0555], ["Ga", 0.3344, 0.0004, 0.0549], ["Ga", 0.1661, 0.1672, 0.0536], ["Ga", 0.3319, 0.4995, 0.0556], ["Ga", 0.5021, 0.8362, 0.0539], ["Ga", 0.5007, 0.3317, 0.0552], ["Ga", 0.6699, 0.6698, 0.0552], ["Ga", 0.8338, 0.0009, 0.054], ["Ga", 0.6674, 0.1662, 0.0535], ["Ga", 0.8335, 0.5008, 0.0556], ["Ga", 0.001, 0.8343, 0.055], ["Ga", 0.9993, 0.3328, 0.0546], ["N", 0.0, 0.5, 0.068], ["N", 0.1667, 0.8333, 0.068], ["N", 0.0, 0.0, 0.068], ["N", 0.1667, 0.3333, 0.068], ["N", 0.3333, 0.6667, 0.068], ["N", 0.3333, 0.1667, 0.068], ["N", 0.5, 0.5, 0.068], ["N", 0.6667, 0.8333, 0.068], ["N", 0.5, 0.0, 0.068], ["N", 0.6667, 0.3333, 0.068], ["N", 0.8333, 0.6667, 0.068], ["N", 0.8333, 0.1667, 0.068], ["Ga", 0.0, 0.5, 0.1091], ["Ga", 0.1667, 0.8333, 0.1091], ["Ga", 0.0, 0.0, 0.1091], ["Ga", 0.1667, 0.3333, 0.1091], ["Ga", 0.3333, 0.6667, 0.1091], ["Ga", 0.3333, 0.1667, 0.1091], ["Ga", 0.5, 0.5, 0.1091], ["Ga", 0.6667, 0.8333, 0.1091], ["Ga", 0.5, 0.0, 0.1091], ["Ga", 0.6667, 0.3333, 0.1091], ["Ga", 0.8333, 0.6667, 0.1091], ["Ga", 0.8333, 0.1667, 0.1091], ["N", 0.1667, 0.6667, 0.1225], ["N", 0.3333, 1.0, 0.1225], ["N", 0.1667, 0.1667, 0.1225], ["N", 0.3333, 0.5, 0.1225], ["N", 0.5, 0.8333, 0.1225], ["N", 0.5, 0.3333, 0.1225], ["N", 0.6667, 0.6667, 0.1225], ["N", 0.8333, 1.0, 0.1225], ["N", 0.6667, 0.1667, 0.1225], ["N", 0.8333, 0.5, 0.1225], ["N", 0.0, 0.8333, 0.1225], ["N", 1.0, 0.3333, 0.1225], ["Ga", 0.1667, 0.6667, 0.1636], ["Ga", 0.3333, 1.0, 0.1636], ["Ga", 0.1667, 0.1667, 0.1636], ["Ga", 0.3333, 0.5, 0.1636], ["Ga", 0.5, 0.8333, 0.1636], ["Ga", 0.5, 0.3333, 0.1636], ["Ga", 0.6667, 0.6667, 0.1636], ["Ga", 0.8333, 1.0, 0.1636], ["Ga", 0.6667, 0.1667, 0.1636], ["Ga", 0.8333, 0.5, 0.1636], ["Ga", 0.0, 0.8333, 0.1636], ["Ga", 1.0, 0.3333, 0.1636], ["N", 0.0, 0.5, 0.177], ["N", 0.1667, 0.8333, 0.177], ["N", 0.0, 0.0, 0.177], ["N", 0.1667, 0.3333, 0.177], ["N", 0.3333, 0.6667, 0.177], ["N", 0.3333, 0.1667, 0.177], ["N", 0.5, 0.5, 0.177], ["N", 0.6667, 0.8333, 0.177], ["N", 0.5, 0.0, 0.177], ["N", 0.6667, 0.3333, 0.177], ["N", 0.8333, 0.6667, 0.177], ["N", 0.8333, 0.1667, 0.177], ["Ga", 0.0, 0.5, 0.2181], ["Ga", 0.1667, 0.8333, 0.2181], ["Ga", 0.0, 0.0, 0.2181], ["Ga", 0.1667, 0.3333, 0.2181], ["Ga", 0.3333, 0.6667, 0.2181], ["Ga", 0.3333, 0.1667, 0.2181], ["Ga", 0.5, 0.5, 0.2181], ["Ga", 0.6667, 0.8333, 0.2181], ["Ga", 0.5, 0.0, 0.2181], ["Ga", 0.6667, 0.3333, 0.2181], ["Ga", 0.8333, 0.6667, 0.2181], ["Ga", 0.8333, 0.1667, 0.2181], ["N", 0.1667, 0.6667, 0.2316], ["N", 0.3333, 1.0, 0.2316], ["N", 0.1667, 0.1667, 0.2316], ["N", 0.3333, 0.5, 0.2316], ["N", 0.5, 0.8333, 0.2316], ["N", 0.5, 0.3333, 0.2316], ["N", 0.6667, 0.6667, 0.2316], ["N", 0.8333, 1.0, 0.2316], ["N", 0.6667, 0.1667, 0.2316], ["N", 0.8333, 0.5, 0.2316], ["N", 0.0, 0.8333, 0.2316], ["N", 1.0, 0.3333, 0.2316], ["H", 0.3333, 1.0, 0.253], ["H", 0.1667, 0.1667, 0.253], ["H", 0.3333, 0.5, 0.253], ["H", 0.5, 0.8333, 0.253], ["H", 0.6667, 0.6667, 0.253], ["H", 0.6667, 0.1667, 0.253], ["H", 0.8333, 0.5, 0.253], ["H", 0.0, 0.8333, 0.253], ["H", 1.0, 0.3333, 0.253], ["Si", 0.3266, 0.018, 0.9485], ["O", 0.0855, 0.9774, 0.6262], ["O", 0.7282, 0.3829, 0.9638], ["N", 0.6585, 0.8206, 0.9589], ["Si", 0.5523, 0.1392, 0.7282], ["Si", 0.8519, 0.5187, 0.949], ["Si", 0.688, 0.6797, 0.863], ["O", 0.8525, 0.4318, 0.6724], ["O", 0.6226, 0.7132, 0.789], ["Si", 0.3972, 0.0839, 0.7747], ["O", 0.9566, 0.411, 0.6244], ["N", 0.6566, 0.1029, 0.7531], ["N", 0.2467, 0.7618, 0.8255], ["O", 0.9832, 0.7631, 0.6763], ["O", 0.144, 0.8946, 0.8648], ["O", 0.2937, 0.6312, 0.6261], ["N", 0.8043, 0.5469, 0.7141], ["Si", 0.1488, 0.3255, 0.8311], ["Si", 0.6976, 0.8509, 0.654], ["Si", 0.4226, 0.377, 0.8554], ["O", 0.0927, 0.2929, 0.8646], ["N", 0.355, 0.9093, 0.7703], ["O", 0.1328, 0.4643, 0.7301], ["O", 0.3059, 0.3551, 0.8323], ["O", 0.6848, 0.7933, 0.8412], ["N", 0.2598, 0.5709, 0.8677], ["O", 0.1731, 0.5787, 0.9166], ["O", 0.1756, 0.413, 0.9626], ["O", 0.639, 0.2597, 0.6272], ["Hf", 0.8054, 0.8556, 0.9268], ["N", 0.5786, 0.2632, 0.9016], ["O", 0.494, 0.2948, 0.8406], ["O", 0.9082, 0.2364, 0.6663], ["O", 0.0869, 0.3354, 0.7745], ["Si", 0.1247, 0.9515, 0.8951], ["O", 0.2087, 0.3082, 0.6287], ["N", 0.3753, 0.5293, 0.7592], ["O", 0.9258, 0.7806, 0.7318], ["O", 0.8277, 0.2002, 0.7974], ["O", 0.31, 0.1061, 0.8004], ["Si", 0.7428, 0.0056, 0.7436], ["N", 0.823, 0.3923, 0.8652], ["N", 0.1092, 0.6338, 0.772], ["N", 0.995, 0.8423, 0.9161], ["N", 0.1846, 0.2466, 0.737], ["Si", 0.6627, 0.1017, 0.7904], ["O", 0.6455, 0.9574, 0.6724], ["N", 0.4668, 0.995, 0.9573], ["N", 0.8735, 0.3016, 0.9102], ["O", 0.5378, 0.5356, 0.8605], ["Si", 0.9634, 0.1904, 0.7867], ["O", 0.0111, 0.5244, 0.9609], ["O", 0.6253, 0.4466, 0.6696], ["O", 0.0882, 0.6711, 0.7146], ["Si", 0.0195, 0.8324, 0.9504], ["O", 0.8258, 0.5043, 0.9159], ["N", 0.905, 0.0576, 0.7618], ["N", 0.1795, 0.8724, 0.9616], ["O", 0.3192, 0.7171, 0.7332], ["O", 0.3061, 0.6761, 0.9638], ["Si", 0.5373, 0.6632, 0.7589], ["O", 0.4588, 0.9845, 0.6209], ["O", 0.9699, 0.9451, 0.9623], ["Si", 0.9658, 0.4025, 0.6578], ["O", 0.0831, 0.2579, 0.9168], ["Si", 0.1514, 0.2268, 0.8896], ["Si", 0.4908, 0.1272, 0.6363], ["Hf", 0.0266, 0.4404, 0.881], ["O", 0.0796, 0.0637, 0.884], ["Hf", 0.0381, 0.9541, 0.6667], ["O", 0.3523, 0.165, 0.9625], ["O", 0.6329, 0.8316, 0.6239], ["O", 0.4739, 0.0678, 0.6681], ["Si", 0.1546, 0.6155, 0.7384], ["Si", 0.7853, 0.6336, 0.742], ["N", 0.5859, 0.8388, 0.7463], ["Si", 0.2737, 0.6226, 0.8341], ["Si", 0.2143, 0.7898, 0.7907], ["N", 0.5488, 0.1579, 0.7971], ["O", 0.3756, 0.1787, 0.6297], ["O", 0.0737, 0.8078, 0.7949], ["Si", 0.268, 0.8696, 0.8539], ["O", 0.3723, 0.773, 0.6722], ["O", 0.4292, 0.6833, 0.8214], ["N", 0.3331, 0.289, 0.8861], ["Si", 0.4424, 0.8648, 0.7434], ["Si", 0.2144, 0.4058, 0.7511], ["O", 0.639, 0.6256, 0.7403], ["N", 0.2896, 0.0429, 0.9132], ["Si", 0.3104, 0.6838, 0.8932], ["Hf", 0.3603, 0.3562, 0.6549], ["Si", 0.7523, 0.3479, 0.8984], ["O", 0.1217, 0.5161, 0.6682], ["O", 0.7085, 0.7398, 0.8944], ["Si", 0.9677, 0.6378, 0.7888], ["O", 0.8254, 0.5912, 0.7714], ["Si", 0.4144, 0.2035, 0.9013], ["Si", 0.9128, 0.1929, 0.9274], ["O", 0.152, 0.4686, 0.8215], ["O", 0.9144, 0.55, 0.8173], ["Si", 0.6661, 0.5762, 0.6475], ["N", 0.4085, 0.1563, 0.7414], ["O", 0.8302, 0.034, 0.9153], ["N", 0.4775, 0.9734, 0.7146], ["N", 0.1042, 0.0397, 0.7078], ["Si", 0.0147, 0.1004, 0.7306], ["O", 0.8006, 0.6371, 0.6278], ["O", 0.5231, 0.4953, 0.6276], ["O", 0.664, 0.7004, 0.666], ["Si", 0.9618, 0.6961, 0.7073], ["Si", 0.8886, 0.5544, 0.851], ["Si", 0.1637, 0.5403, 0.9503], ["N", 0.8664, 0.9725, 0.6602], ["Si", 0.7263, 0.4168, 0.6915], ["Si", 0.2731, 0.176, 0.7195], ["O", 0.0393, 0.1823, 0.8156], ["Si", 0.592, 0.7904, 0.8145], ["O", 0.6215, 0.9476, 0.8048], ["O", 0.6439, 0.2655, 0.7066], ["O", 0.3583, 0.521, 0.67], ["Si", 0.2871, 0.6104, 0.6594], ["Si", 0.4776, 0.9327, 0.6809], ["N", 0.8532, 0.0706, 0.7137], ["O", 0.3968, 0.0273, 0.8462], ["Hf", 0.4921, 0.8305, 0.9466], ["O", 0.348, 0.2504, 0.6899], ["O", 0.8948, 0.186, 0.9611], ["O", 0.4508, 0.7366, 0.9109], ["O", 0.3209, 0.8275, 0.8824], ["O", 0.8079, 0.6424, 0.8549], ["N", 0.8794, 0.6744, 0.9617], ["Si", 0.8322, 0.0821, 0.6793], ["O", 0.0407, 0.619, 0.8666], ["Si", 0.4411, 0.1513, 0.8237]]}, "structure_after_r2scan": {"lattice_angstrom": [[9.567, 5.524, 0.0], [-9.567, 5.524, 0.0], [0.0, 0.0, 47.625]], "sites_fractional": [["Ga", 0.9976, 0.4905, 0.5906], ["Ga", 0.1652, 0.8331, 0.5844], ["Ga", 0.0121, 0.9953, 0.5927], ["Ga", 0.1728, 0.3291, 0.5919], ["Ga", 0.332, 0.6626, 0.59], ["Ga", 0.3325, 0.1656, 0.5905], ["Ga", 0.5014, 0.4982, 0.5879], ["Ga", 0.6638, 0.831, 0.5872], ["Ga", 0.4969, 0.9918, 0.585], ["Ga", 0.666, 0.3238, 0.591], ["Ga", 0.8267, 0.6568, 0.5898], ["Ga", 0.8389, 0.1676, 0.5841], ["N", 0.1618, 0.6623, 0.5765], ["N", 0.3288, 1.0, 0.5738], ["N", 0.1678, 0.1626, 0.5761], ["N", 0.3338, 0.4968, 0.5761], ["N", 0.495, 0.8252, 0.5739], ["N", 0.5021, 0.3304, 0.576], ["N", 0.6666, 0.6654, 0.575], ["N", 0.8412, 0.9983, 0.5778], ["N", 0.6694, 0.1609, 0.5744], ["N", 0.8307, 0.4918, 0.5767], ["N", 0.9931, 0.8234, 0.5758], ["N", 0.0089, 0.3309, 0.5753], ["Ga", 0.166, 0.6652, 0.5348], ["Ga", 0.3325, 0.0014, 0.5335], ["Ga", 0.1671, 0.1666, 0.5355], ["Ga", 0.333, 0.4991, 0.5352], ["Ga", 0.4986, 0.8312, 0.5338], ["Ga", 0.5002, 0.3326, 0.5352], ["Ga", 0.6665, 0.6658, 0.5344], ["Ga", 0.8354, 0.9991, 0.535], ["Ga", 0.6669, 0.1672, 0.5337], ["Ga", 0.8327, 0.4987, 0.5355], ["Ga", 0.9978, 0.8321, 0.5346], ["Ga", 0.0033, 0.3345, 0.5344], ["N", 0.0, 0.5, 0.5212], ["N", 0.1667, 0.8333, 0.5212], ["N", 0.0, 0.0, 0.5212], ["N", 0.1667, 0.3333, 0.5212], ["N", 0.3333, 0.6667, 0.5212], ["N", 0.3333, 0.1667, 0.5212], ["N", 0.5, 0.5, 0.5212], ["N", 0.6667, 0.8333, 0.5212], ["N", 0.5, 0.0, 0.5212], ["N", 0.6667, 0.3333, 0.5212], ["N", 0.8333, 0.6667, 0.5212], ["N", 0.8333, 0.1667, 0.5212], ["Ga", 0.0, 0.5, 0.4801], ["Ga", 0.1667, 0.8333, 0.4801], ["Ga", 0.0, 0.0, 0.4801], ["Ga", 0.1667, 0.3333, 0.4801], ["Ga", 0.3333, 0.6667, 0.4801], ["Ga", 0.3333, 0.1667, 0.4801], ["Ga", 0.5, 0.5, 0.4801], ["Ga", 0.6667, 0.8333, 0.4801], ["Ga", 0.5, 0.0, 0.4801], ["Ga", 0.6667, 0.3333, 0.4801], ["Ga", 0.8333, 0.6667, 0.4801], ["Ga", 0.8333, 0.1667, 0.4801], ["N", 0.1667, 0.6667, 0.4666], ["N", 0.3333, 1.0, 0.4666], ["N", 0.1667, 0.1667, 0.4666], ["N", 0.3333, 0.5, 0.4666], ["N", 0.5, 0.8333, 0.4666], ["N", 0.5, 0.3333, 0.4666], ["N", 0.6667, 0.6667, 0.4666], ["N", 0.8333, 1.0, 0.4666], ["N", 0.6667, 0.1667, 0.4666], ["N", 0.8333, 0.5, 0.4666], ["N", 0.0, 0.8333, 0.4666], ["N", 1.0, 0.3333, 0.4666], ["Ga", 0.1667, 0.6667, 0.4255], ["Ga", 0.3333, 1.0, 0.4255], ["Ga", 0.1667, 0.1667, 0.4255], ["Ga", 0.3333, 0.5, 0.4255], ["Ga", 0.5, 0.8333, 0.4255], ["Ga", 0.5, 0.3333, 0.4255], ["Ga", 0.6667, 0.6667, 0.4255], ["Ga", 0.8333, 1.0, 0.4255], ["Ga", 0.6667, 0.1667, 0.4255], ["Ga", 0.8333, 0.5, 0.4255], ["Ga", 0.0, 0.8333, 0.4255], ["Ga", 1.0, 0.3333, 0.4255], ["N", 0.0, 0.5, 0.4121], ["N", 0.1667, 0.8333, 0.4121], ["N", 0.0, 0.0, 0.4121], ["N", 0.1667, 0.3333, 0.4121], ["N", 0.3333, 0.6667, 0.4121], ["N", 0.3333, 0.1667, 0.4121], ["N", 0.5, 0.5, 0.4121], ["N", 0.6667, 0.8333, 0.4121], ["N", 0.5, 0.0, 0.4121], ["N", 0.6667, 0.3333, 0.4121], ["N", 0.8333, 0.6667, 0.4121], ["N", 0.8333, 0.1667, 0.4121], ["Ga", 0.0, 0.5, 0.371], ["Ga", 0.1667, 0.8333, 0.371], ["Ga", 0.0, 0.0, 0.371], ["Ga", 0.1667, 0.3333, 0.371], ["Ga", 0.3333, 0.6667, 0.371], ["Ga", 0.3333, 0.1667, 0.371], ["Ga", 0.5, 0.5, 0.371], ["Ga", 0.6667, 0.8333, 0.371], ["Ga", 0.5, 0.0, 0.371], ["Ga", 0.6667, 0.3333, 0.371], ["Ga", 0.8333, 0.6667, 0.371], ["Ga", 0.8333, 0.1667, 0.371], ["N", 0.1667, 0.6667, 0.3576], ["N", 0.3333, 1.0, 0.3576], ["N", 0.1667, 0.1667, 0.3576], ["N", 0.3333, 0.5, 0.3576], ["N", 0.5, 0.8333, 0.3576], ["N", 0.5, 0.3333, 0.3576], ["N", 0.6667, 0.6667, 0.3576], ["N", 0.8333, 1.0, 0.3576], ["N", 0.6667, 0.1667, 0.3576], ["N", 0.8333, 0.5, 0.3576], ["N", 0.0, 0.8333, 0.3576], ["N", 1.0, 0.3333, 0.3576], ["H", 0.3333, 1.0, 0.3361], ["H", 0.1667, 0.1667, 0.3361], ["H", 0.3333, 0.5, 0.3361], ["H", 0.5, 0.8333, 0.3361], ["H", 0.6667, 0.6667, 0.3361], ["H", 0.6667, 0.1667, 0.3361], ["H", 0.8333, 0.5, 0.3361], ["H", 0.0, 0.8333, 0.3361], ["H", 1.0, 0.3333, 0.3361], ["Ga", 0.9974, 0.5036, 0.0026], ["Ga", 0.1704, 0.8423, 0.0005], ["Ga", 0.9954, 0.9996, 0.9995], ["Ga", 0.1629, 0.3421, 0.998], ["Ga", 0.3321, 0.6723, 0.0026], ["Ga", 0.3325, 0.1701, 0.0001], ["Ga", 0.5037, 0.5058, 0.0064], ["Ga", 0.6701, 0.8375, 0.997], ["Ga", 0.4959, 0.0087, 0.9969], ["Ga", 0.6725, 0.3395, 0.0003], ["Ga", 0.8401, 0.6719, 0.0008], ["Ga", 0.8364, 0.1707, 0.9975], ["N", 0.1654, 0.671, 0.0143], ["N", 0.3356, 0.007, 0.0149], ["N", 0.1641, 0.1741, 0.0112], ["N", 0.3349, 0.5043, 0.0135], ["N", 0.5014, 0.84, 0.0121], ["N", 0.5024, 0.3374, 0.0133], ["N", 0.6712, 0.6721, 0.0134], ["N", 0.8318, 0.0035, 0.0129], ["N", 0.6678, 0.1689, 0.0117], ["N", 0.835, 0.5048, 0.0157], ["N", 0.0028, 0.8393, 0.0151], ["N", 0.9987, 0.3374, 0.0138], ["Ga", 0.1658, 0.6678, 0.055], ["Ga", 0.3342, 0.0003, 0.0547], ["Ga", 0.1655, 0.1672, 0.0533], ["Ga", 0.3317, 0.4999, 0.0551], ["Ga", 0.5016, 0.836, 0.0535], ["Ga", 0.5005, 0.332, 0.0549], ["Ga", 0.6695, 0.6698, 0.0548], ["Ga", 0.8331, 0.0007, 0.0536], ["Ga", 0.6669, 0.1658, 0.0532], ["Ga", 0.8336, 0.5008, 0.0555], ["Ga", 0.0009, 0.8344, 0.0549], ["Ga", 0.999, 0.3328, 0.0543], ["N", 0.0, 0.5, 0.068], ["N", 0.1667, 0.8333, 0.068], ["N", 0.0, 0.0, 0.068], ["N", 0.1667, 0.3333, 0.068], ["N", 0.3333, 0.6667, 0.068], ["N", 0.3333, 0.1667, 0.068], ["N", 0.5, 0.5, 0.068], ["N", 0.6667, 0.8333, 0.068], ["N", 0.5, 0.0, 0.068], ["N", 0.6667, 0.3333, 0.068], ["N", 0.8333, 0.6667, 0.068], ["N", 0.8333, 0.1667, 0.068], ["Ga", 0.0, 0.5, 0.1091], ["Ga", 0.1667, 0.8333, 0.1091], ["Ga", 0.0, 0.0, 0.1091], ["Ga", 0.1667, 0.3333, 0.1091], ["Ga", 0.3333, 0.6667, 0.1091], ["Ga", 0.3333, 0.1667, 0.1091], ["Ga", 0.5, 0.5, 0.1091], ["Ga", 0.6667, 0.8333, 0.1091], ["Ga", 0.5, 0.0, 0.1091], ["Ga", 0.6667, 0.3333, 0.1091], ["Ga", 0.8333, 0.6667, 0.1091], ["Ga", 0.8333, 0.1667, 0.1091], ["N", 0.1667, 0.6667, 0.1225], ["N", 0.3333, 1.0, 0.1225], ["N", 0.1667, 0.1667, 0.1225], ["N", 0.3333, 0.5, 0.1225], ["N", 0.5, 0.8333, 0.1225], ["N", 0.5, 0.3333, 0.1225], ["N", 0.6667, 0.6667, 0.1225], ["N", 0.8333, 1.0, 0.1225], ["N", 0.6667, 0.1667, 0.1225], ["N", 0.8333, 0.5, 0.1225], ["N", 0.0, 0.8333, 0.1225], ["N", 1.0, 0.3333, 0.1225], ["Ga", 0.1667, 0.6667, 0.1636], ["Ga", 0.3333, 1.0, 0.1636], ["Ga", 0.1667, 0.1667, 0.1636], ["Ga", 0.3333, 0.5, 0.1636], ["Ga", 0.5, 0.8333, 0.1636], ["Ga", 0.5, 0.3333, 0.1636], ["Ga", 0.6667, 0.6667, 0.1636], ["Ga", 0.8333, 1.0, 0.1636], ["Ga", 0.6667, 0.1667, 0.1636], ["Ga", 0.8333, 0.5, 0.1636], ["Ga", 0.0, 0.8333, 0.1636], ["Ga", 1.0, 0.3333, 0.1636], ["N", 0.0, 0.5, 0.177], ["N", 0.1667, 0.8333, 0.177], ["N", 0.0, 0.0, 0.177], ["N", 0.1667, 0.3333, 0.177], ["N", 0.3333, 0.6667, 0.177], ["N", 0.3333, 0.1667, 0.177], ["N", 0.5, 0.5, 0.177], ["N", 0.6667, 0.8333, 0.177], ["N", 0.5, 0.0, 0.177], ["N", 0.6667, 0.3333, 0.177], ["N", 0.8333, 0.6667, 0.177], ["N", 0.8333, 0.1667, 0.177], ["Ga", 0.0, 0.5, 0.2181], ["Ga", 0.1667, 0.8333, 0.2181], ["Ga", 0.0, 0.0, 0.2181], ["Ga", 0.1667, 0.3333, 0.2181], ["Ga", 0.3333, 0.6667, 0.2181], ["Ga", 0.3333, 0.1667, 0.2181], ["Ga", 0.5, 0.5, 0.2181], ["Ga", 0.6667, 0.8333, 0.2181], ["Ga", 0.5, 0.0, 0.2181], ["Ga", 0.6667, 0.3333, 0.2181], ["Ga", 0.8333, 0.6667, 0.2181], ["Ga", 0.8333, 0.1667, 0.2181], ["N", 0.1667, 0.6667, 0.2316], ["N", 0.3333, 1.0, 0.2316], ["N", 0.1667, 0.1667, 0.2316], ["N", 0.3333, 0.5, 0.2316], ["N", 0.5, 0.8333, 0.2316], ["N", 0.5, 0.3333, 0.2316], ["N", 0.6667, 0.6667, 0.2316], ["N", 0.8333, 1.0, 0.2316], ["N", 0.6667, 0.1667, 0.2316], ["N", 0.8333, 0.5, 0.2316], ["N", 0.0, 0.8333, 0.2316], ["N", 1.0, 0.3333, 0.2316], ["H", 0.3333, 1.0, 0.253], ["H", 0.1667, 0.1667, 0.253], ["H", 0.3333, 0.5, 0.253], ["H", 0.5, 0.8333, 0.253], ["H", 0.6667, 0.6667, 0.253], ["H", 0.6667, 0.1667, 0.253], ["H", 0.8333, 0.5, 0.253], ["H", 0.0, 0.8333, 0.253], ["H", 1.0, 0.3333, 0.253], ["Si", 0.3197, 0.0184, 0.9479], ["O", 0.0772, 0.9727, 0.6266], ["O", 0.7245, 0.3814, 0.9642], ["N", 0.6471, 0.8133, 0.9583], ["Si", 0.5362, 0.1378, 0.7285], ["Si", 0.8454, 0.5169, 0.9488], ["Si", 0.6721, 0.6793, 0.8624], ["O", 0.8358, 0.4331, 0.6716], ["O", 0.6032, 0.7106, 0.7884], ["Si", 0.378, 0.0804, 0.7749], ["O", 0.9415, 0.4023, 0.6242], ["N", 0.6413, 0.104, 0.7532], ["N", 0.2285, 0.7601, 0.8251], ["O", 0.9628, 0.7652, 0.6767], ["O", 0.1286, 0.8952, 0.8644], ["O", 0.2786, 0.6271, 0.6258], ["N", 0.7809, 0.5457, 0.7136], ["Si", 0.1329, 0.3245, 0.8308], ["Si", 0.6892, 0.8532, 0.6544], ["Si", 0.4067, 0.3769, 0.8549], ["O", 0.0765, 0.2891, 0.8643], ["N", 0.3331, 0.9057, 0.7698], ["O", 0.111, 0.4611, 0.7294], ["O", 0.2917, 0.3593, 0.8319], ["O", 0.6659, 0.7909, 0.8407], ["N", 0.2421, 0.5673, 0.8671], ["O", 0.1626, 0.5779, 0.9163], ["O", 0.1729, 0.415, 0.9626], ["O", 0.6335, 0.257, 0.6271], ["Hf", 0.7982, 0.8548, 0.9257], ["N", 0.5645, 0.2647, 0.9028], ["O", 0.476, 0.2927, 0.8404], ["O", 0.893, 0.2371, 0.6673], ["O", 0.0624, 0.3338, 0.7741], ["Si", 0.1122, 0.9505, 0.895], ["O", 0.2022, 0.3061, 0.6289], ["N", 0.3505, 0.53, 0.7599], ["O", 0.8983, 0.7786, 0.7316], ["O", 0.8089, 0.1967, 0.7985], ["O", 0.2908, 0.1021, 0.8005], ["Si", 0.7222, 0.0022, 0.744], ["N", 0.8048, 0.3911, 0.865], ["N", 0.088, 0.6309, 0.7716], ["N", 0.9845, 0.839, 0.9162], ["N", 0.1657, 0.2449, 0.7375], ["Si", 0.6447, 0.0999, 0.7906], ["O", 0.6328, 0.955, 0.6726], ["N", 0.4581, 0.9914, 0.9572], ["N", 0.8599, 0.2998, 0.9095], ["O", 0.5229, 0.5337, 0.8615], ["Si", 0.944, 0.1884, 0.7871], ["O", 0.0066, 0.5229, 0.961], ["O", 0.6068, 0.4426, 0.6689], ["O", 0.0624, 0.6671, 0.7147], ["Si", 0.0114, 0.8307, 0.9503], ["O", 0.8152, 0.503, 0.916], ["N", 0.8852, 0.0551, 0.7624], ["N", 0.1726, 0.874, 0.9616], ["O", 0.2958, 0.7157, 0.7315], ["O", 0.3034, 0.6779, 0.9629], ["Si", 0.5136, 0.6598, 0.7588], ["O", 0.4515, 0.9829, 0.621], ["O", 0.9603, 0.942, 0.9625], ["Si", 0.9499, 0.4016, 0.658], ["O", 0.0704, 0.2572, 0.917], ["Si", 0.1364, 0.2254, 0.8893], ["Si", 0.4841, 0.1264, 0.6364], ["Hf", 0.0093, 0.4391, 0.8798], ["O", 0.0622, 0.0608, 0.8852], ["Hf", 0.029, 0.958, 0.668], ["O", 0.3476, 0.1647, 0.9625], ["O", 0.6276, 0.835, 0.6238], ["O", 0.4646, 0.0671, 0.6679], ["Si", 0.1325, 0.6121, 0.738], ["Si", 0.7596, 0.6296, 0.7418], ["N", 0.5641, 0.8362, 0.7462], ["Si", 0.2551, 0.6205, 0.8335], ["Si", 0.1929, 0.7863, 0.7905], ["N", 0.5289, 0.1537, 0.7971], ["O", 0.3712, 0.1801, 0.6295], ["O", 0.0523, 0.8043, 0.7947], ["Si", 0.2509, 0.8676, 0.8535], ["O", 0.3597, 0.7726, 0.6716], ["O", 0.4106, 0.6799, 0.8211], ["N", 0.3169, 0.2866, 0.8855], ["Si", 0.4189, 0.8596, 0.7432], ["Si", 0.1924, 0.4044, 0.7513], ["O", 0.6113, 0.617, 0.7399], ["N", 0.2777, 0.0433, 0.9131], ["Si", 0.2952, 0.6813, 0.8923], ["Hf", 0.3531, 0.3579, 0.6558], ["Si", 0.7374, 0.3463, 0.8981], ["O", 0.1065, 0.5182, 0.6676], ["O", 0.6968, 0.7436, 0.8936], ["Si", 0.9465, 0.6348, 0.7883], ["O", 0.8038, 0.5885, 0.7709], ["Si", 0.4006, 0.2037, 0.9007], ["Si", 0.9006, 0.1935, 0.9269], ["O", 0.1302, 0.4652, 0.8216], ["O", 0.8926, 0.546, 0.8167], ["Si", 0.6554, 0.5765, 0.6473], ["N", 0.3911, 0.1546, 0.7415], ["O", 0.8149, 0.0319, 0.916], ["N", 0.4603, 0.9722, 0.7146], ["N", 0.0873, 0.0367, 0.7089], ["Si", 0.9958, 0.0973, 0.7316], ["O", 0.7897, 0.6315, 0.6276], ["O", 0.5127, 0.5002, 0.6273], ["O", 0.6548, 0.7012, 0.6657], ["Si", 0.9385, 0.6958, 0.7077], ["Si", 0.8701, 0.5522, 0.8504], ["Si", 0.1595, 0.5406, 0.9497], ["N", 0.8574, 0.9765, 0.6604], ["Si", 0.7093, 0.4141, 0.6914], ["Si", 0.2553, 0.1738, 0.7205], ["O", 0.0259, 0.1812, 0.8152], ["Si", 0.5729, 0.7876, 0.8139], ["O", 0.602, 0.9446, 0.8045], ["O", 0.6267, 0.2625, 0.7062], ["O", 0.344, 0.5197, 0.67], ["Si", 0.273, 0.6094, 0.6594], ["Si", 0.465, 0.9313, 0.6813], ["N", 0.8354, 0.066, 0.7142], ["O", 0.3801, 0.026, 0.8464], ["Hf", 0.4877, 0.8323, 0.9444], ["O", 0.3276, 0.246, 0.6902], ["O", 0.8865, 0.1885, 0.9609], ["O", 0.4377, 0.7336, 0.9093], ["O", 0.3029, 0.8243, 0.8821], ["O", 0.7927, 0.6433, 0.8545], ["N", 0.8749, 0.6722, 0.9621], ["Si", 0.8195, 0.0822, 0.6801], ["O", 0.023, 0.6176, 0.8659], ["Si", 0.4228, 0.1486, 0.8237]]}, "definitions": "The barrier for holes is the channel's valence edge less the insulator's, and that for electrons is the insulator's conduction edge less the channel's. By our own rule, the glass's valence edge passes over one filled level for every 20 anions, which in oxides usually puts it 0.2 to 0.7 eV under the highest, and with nitrogen can put it further. Its conduction edge passes over up to as many empty levels that are spread over fewer than ten atoms.", "notes_on_the_results": {"why_null": "Most of this design's stacks have no gap, so charge can cross their interfaces and pin the line-up. The mean barriers are left null, as are those of each stack with no gap."}, "run_times": ["r²SCAN and HSE06 on the channel's crystal (4 atoms): 11 s on 16 vCPUs (Intel Xeon).", "melt, quench and vibrations of the glass with PET-MAD, 6 runs (115 atoms): 2,999 to 3,177 s each on 4 vCPUs (AMD EPYC).", "r²SCAN relaxation of the glass in the DFT code, 6 runs (115 atoms): 207 to 799 s each on 16 vCPUs (Intel Xeon).", "levels of the glass in the DFT code, once with HSE06 and twice with dielectric-dependent PBE0, 6 runs (115 atoms): 169 to 432 s each on 16 vCPUs (AMD EPYC, Intel Xeon).", "melt and quench of the insulator on the channel with PET-MAD, 10 runs (302 atoms): 1,277 to 2,141 s each on 16 vCPUs (AMD EPYC).", "r²SCAN relaxation of the stack in the DFT code, 10 runs (392 atoms): 553 to 1,207 s each on 16 vCPUs (Intel Xeon)."]}